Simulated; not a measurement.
{"material": "W(110) on Pd₂Si(11−21) (Fe₂P structure)", "family": "metal films on silicides and a germanide", "design": {"metal": "W(110)", "substrate": "Pd2Si(11-21)"}, "interface": "W(110) on Pd₂Si(11−21) (Fe₂P structure)", "metal_structure": "bcc", "model": "A clean film on a clean face, at 0 K. It is strained to a common cell with at least six of its atoms to a layer, and never to a smaller one or a multiple of that, even where the two lattices match, so it usually meets the face at many different sites. The work of adhesion is the work to part them, or twice the metal's surface energy if that is less. The contact angle follows from it by the Young–Dupré equation.", "method": "r²SCAN+rVV10 with PAW at 450 eV, in the DFT code. The learned potential PET-MAD searched for the face's reconstruction and the film's placing, and DFT relaxed the lowest that it found, with the ceramic's lower half held and the film's outer layers rigid. There is no dipole correction. Each material's crystal and surface energy, and an insulator's band edges, were calculated once beforehand, and aren't among this design's timed runs.", "check_against_measurements": {"summary": "No measurement of wetting was found for these crystals, so the values are unchecked. On insulating oxides and halides, the same method's changes were 0.73 J/m² off, against 0.84 for predicting none.", "properties": {}}, "known_limit": "The work to part is the strained film's, while the metal's surface energy is the unstrained one. The contact angle, the cap on the work of adhesion and any interface energy therefore mix the two, and may be biased where the strain changes the film's area by over 5%, as it does in this cell. The size of that bias wasn't calculated.", "work_of_adhesion_J_per_m2": 4.04, "work_to_part_J_per_m2": 4.04, "work_to_part_before_sides_relax_J_per_m2": 4.4, "work_to_part_by_PET_MAD_J_per_m2": 3.47, "given_back_as_sides_relax_J_per_m2": {"film": 0.09, "ceramic": 0.27}, "contact_angle_degrees": 88, "metal_surface_energy_J_per_m2": 3.91, "ceramic_surface_energy_mean_of_both_faces_J_per_m2": 1.76, "first_layer_above_highest_ceramic_atom_angstrom": 1.96, "first_layer_to_nearest_ceramic_atom": {"W–Si": {"least_angstrom": 2.48, "mean_angstrom": 2.82, "film_atoms": 16, "film_atoms_near_the_least": 11, "near_means_within_angstrom": 0.35}, "W–Pd": {"least_angstrom": 2.62, "mean_angstrom": 2.8, "film_atoms": 16, "film_atoms_near_the_least": 14, "near_means_within_angstrom": 0.35}}, "in_the_top_angstrom_of_a_cell_of_the_bare_face": "3 Si and 6 Pd", "area_angstrom2": 106.2, "film_principal_strains": [-0.0083, -0.0525], "angle_as_laid_between_film_shortest_in_plane_bond_and_face_shortest_repeat_degrees": 9.6, "k_mesh": [4, 2, 1], "crystals": ["Pd₂Si is indexed in P-62m, with a = 6.460 Å, c = 3.479 Å, as DFT relaxed it. It started from the Crystallography Open Database's entry 9017376, which PET-MAD relaxed first."], "structure_relaxed_by_PET_MAD": {"cell_angstrom": [[-1.195, 7.239, 0.0], [-14.675, 0.0, 0.0], [0.0, 0.0, 27.956]], "elements": ["Si", "Si", "Pd", "Pd", "Pd", "Pd", "Pd", "Pd", "Pd", "Pd", "Pd", "Pd", "Pd", "Pd", "Si", "Si", "Si", "Si", "Si", "Si", "Pd", "Pd", "Pd", "Pd", "Pd", "Pd", "Pd", "Pd", "Pd", "Pd", "Pd", "Pd", "Si", "Si", "Si", "Si", "Si", "Si", "Pd", "Pd", "Pd", "Pd", "Pd", "Pd", "Pd", "Pd", "Pd", "Pd", "Pd", "Pd", "Si", "Si", "Si", "Si", "Si", "Si", "Pd", "Pd", "Pd", "Pd", "Pd", "Pd", "Pd", "Pd", "Pd", "Pd", "Pd", "Pd", "Si", "Si", "Si", "Si", "W", "W", "W", "W", "W", "W", "W", "W", "W", "W", "W", "W", "W", "W", "W", "W", "W", "W", "W", "W", "W", "W", "W", "W", "W", "W", "W", "W", "W", "W", "W", "W", "W", "W", "W", "W", "W", "W", "W", "W", "W", "W", "W", "W", "W", "W", "W", "W", "W", "W", "W", "W", "W", "W", "W", "W", "W", "W", "W", "W", "W", "W", "W", "W"], "positions_angstrom": [[-2.716, 5.429, 5.525], [-10.053, 5.429, 5.525], [-1.208, 7.215, 5.5], [-8.545, 7.215, 5.5], [-5.595, 2.074, 5.972], [-12.932, 2.074, 5.972], [-5.034, 4.941, 5.963], [-12.371, 4.941, 5.963], [-2.824, 3.063, 5.966], [-10.161, 3.063, 5.966], [-2.591, 0.247, 6.527], [-9.928, 0.247, 6.527], [-7.85, 4.726, 6.533], [-15.187, 4.726, 6.533], [-0.731, 2.037, 6.469], [-8.068, 2.037, 6.469], [-6.381, 6.849, 6.421], [-13.719, 6.849, 6.421], [-4.485, 3.353, 7.716], [-11.822, 3.353, 7.716], [-2.925, 5.198, 7.933], [-10.262, 5.198, 7.933], [-7.305, 0.107, 8.315], [-14.642, 0.107, 8.315], [-6.812, 2.895, 8.343], [-14.149, 2.895, 8.343], [-4.584, 0.98, 8.31], [-11.921, 0.98, 8.31], [-2.254, 2.586, 8.727], [-9.591, 2.586, 8.727], [-5.613, 5.437, 8.727], [-12.95, 5.437, 8.727], [-3.669, 7.206, 8.978], [-11.006, 7.206, 8.978], [-0.825, 4.793, 8.978], [-8.162, 4.793, 8.978], [-6.152, 1.417, 10.194], [-13.505, 1.342, 10.115], [-4.583, 3.328, 10.239], [-11.913, 3.182, 10.234], [-2.865, 5.451, 10.768], [-10.145, 5.317, 10.752], [-1.184, 0.94, 10.737], [-8.437, 0.875, 10.756], [-7.46, 6.28, 10.713], [-14.822, 6.224, 10.69], [-7.307, 3.446, 11.08], [-14.614, 3.426, 11.154], [-3.982, 0.75, 11.139], [-11.192, 0.456, 11.068], [-5.27, 5.461, 11.292], [-12.686, 5.198, 11.247], [-2.442, 2.973, 11.266], [-9.764, 2.808, 11.268], [-1.739, 6.691, 12.663], [-9.05, 6.583, 12.708], [-6.239, 1.32, 12.945], [-13.491, 1.047, 12.563], [-4.721, 3.844, 13.128], [-11.524, 2.93, 13.104], [-3.991, 6.669, 13.338], [-11.43, 5.708, 13.253], [-2.072, 4.421, 13.243], [-9.094, 4.218, 13.163], [-6.71, 5.945, 13.339], [-14.24, 5.528, 13.308], [-1.31, 1.863, 13.364], [-9.213, 1.212, 13.386], [-7.026, 3.45, 13.566], [-13.871, 3.185, 13.527], [-3.81, 1.646, 13.541], [-11.552, 0.434, 13.684], [-7.254, 4.982, 15.732], [-5.872, 2.705, 15.656], [-4.655, 0.404, 15.609], [-4.561, 5.384, 15.646], [-9.94, 4.633, 15.688], [-8.551, 2.389, 15.679], [-7.318, 0.06, 15.532], [-12.586, 4.189, 15.602], [-11.244, 1.946, 15.696], [-9.961, -0.326, 15.73], [-15.244, 3.698, 15.642], [-13.972, 1.434, 15.598], [-13.851, 6.463, 15.756], [-3.22, 3.179, 15.604], [-16.674, 0.896, 15.72], [-16.545, 5.949, 15.598], [-6.522, 6.379, 17.926], [-5.21, 4.113, 17.938], [-3.934, 1.85, 17.924], [-2.652, -0.417, 17.928], [-9.201, 5.955, 17.931], [-7.896, 3.671, 17.953], [-6.608, 1.391, 17.913], [-11.882, 5.503, 17.95], [-10.589, 3.252, 17.935], [-9.278, 0.985, 17.94], [-14.555, 5.05, 17.935], [-13.27, 2.79, 17.911], [-11.97, 0.541, 17.951], [-17.218, 4.578, 17.896], [-15.936, 2.32, 17.928], [-14.655, 0.071, 17.916], [-7.212, 5.039, 20.221], [-5.922, 2.776, 20.221], [-4.631, 0.514, 20.221], [-4.535, 5.491, 20.221], [-9.889, 4.586, 20.221], [-8.598, 2.324, 20.221], [-7.308, 0.062, 20.221], [-12.566, 4.134, 20.221], [-11.275, 1.871, 20.221], [-9.985, -0.391, 20.221], [-15.242, 3.681, 20.221], [-13.952, 1.419, 20.221], [-13.856, 6.396, 20.221], [-3.245, 3.229, 20.221], [-16.629, 0.966, 20.221], [-16.533, 5.944, 20.221], [-6.519, 6.396, 22.456], [-5.228, 4.134, 22.456], [-3.938, 1.871, 22.456], [-2.647, -0.391, 22.456], [-9.196, 5.944, 22.456], [-7.905, 3.681, 22.456], [-6.615, 1.419, 22.456], [-11.872, 5.491, 22.456], [-10.582, 3.229, 22.456], [-9.292, 0.966, 22.456], [-14.549, 5.039, 22.456], [-13.259, 2.776, 22.456], [-11.968, 0.514, 22.456], [-17.226, 4.586, 22.456], [-15.936, 2.324, 22.456], [-14.645, 0.062, 22.456]]}, "structure_relaxed_by_DFT": {"cell_angstrom": [[-1.195, 7.239, 0.0], [-14.675, 0.0, 0.0], [0.0, 0.0, 27.956]], "elements": ["Si", "Si", "Pd", "Pd", "Pd", "Pd", "Pd", "Pd", "Pd", "Pd", "Pd", "Pd", "Pd", "Pd", "Si", "Si", "Si", "Si", "Si", "Si", "Pd", "Pd", "Pd", "Pd", "Pd", "Pd", "Pd", "Pd", "Pd", "Pd", "Pd", "Pd", "Si", "Si", "Si", "Si", "Si", "Si", "Pd", "Pd", "Pd", "Pd", "Pd", "Pd", "Pd", "Pd", "Pd", "Pd", "Pd", "Pd", "Si", "Si", "Si", "Si", "Si", "Si", "Pd", "Pd", "Pd", "Pd", "Pd", "Pd", "Pd", "Pd", "Pd", "Pd", "Pd", "Pd", "Si", "Si", "Si", "Si", "W", "W", "W", "W", "W", "W", "W", "W", "W", "W", "W", "W", "W", "W", "W", "W", "W", "W", "W", "W", "W", "W", "W", "W", "W", "W", "W", "W", "W", "W", "W", "W", "W", "W", "W", "W", "W", "W", "W", "W", "W", "W", "W", "W", "W", "W", "W", "W", "W", "W", "W", "W", "W", "W", "W", "W", "W", "W", "W", "W", "W", "W", "W", "W"], "positions_angstrom": [[-2.716, 5.429, 5.525], [-10.053, 5.429, 5.525], [-1.208, 7.215, 5.5], [-8.545, 7.215, 5.5], [-5.595, 2.074, 5.972], [-12.932, 2.074, 5.972], [-5.034, 4.941, 5.963], [-12.371, 4.941, 5.963], [-2.824, 3.063, 5.966], [-10.161, 3.063, 5.966], [-2.591, 0.247, 6.527], [-9.928, 0.247, 6.527], [-7.85, 4.726, 6.533], [-15.187, 4.726, 6.533], [-0.731, 2.037, 6.469], [-8.068, 2.037, 6.469], [-6.381, 6.849, 6.421], [-13.719, 6.849, 6.421], [-4.485, 3.353, 7.716], [-11.822, 3.353, 7.716], [-2.925, 5.198, 7.933], [-10.262, 5.198, 7.933], [-7.305, 0.107, 8.315], [-14.642, 0.107, 8.315], [-6.812, 2.895, 8.343], [-14.149, 2.895, 8.343], [-4.584, 0.98, 8.31], [-11.921, 0.98, 8.31], [-2.254, 2.586, 8.727], [-9.591, 2.586, 8.727], [-5.613, 5.437, 8.727], [-12.95, 5.437, 8.727], [-3.669, 7.206, 8.978], [-11.006, 7.206, 8.978], [-0.825, 4.793, 8.978], [-8.162, 4.793, 8.978], [-6.144, 1.405, 10.179], [-13.502, 1.351, 10.11], [-4.562, 3.302, 10.232], [-11.908, 3.204, 10.217], [-2.914, 5.481, 10.769], [-10.146, 5.346, 10.742], [-1.176, 0.948, 10.728], [-8.431, 0.898, 10.74], [-7.475, 6.28, 10.713], [-14.842, 6.232, 10.68], [-7.267, 3.452, 11.068], [-14.62, 3.434, 11.145], [-3.98, 0.698, 11.113], [-11.197, 0.46, 11.048], [-5.287, 5.433, 11.252], [-12.696, 5.215, 11.195], [-2.421, 2.984, 11.224], [-9.76, 2.829, 11.225], [-1.71, 6.691, 12.662], [-9.041, 6.594, 12.704], [-6.22, 1.323, 12.866], [-13.485, 1.071, 12.553], [-4.724, 3.83, 13.113], [-11.484, 2.935, 13.079], [-3.959, 6.658, 13.309], [-11.432, 5.686, 13.209], [-2.071, 4.42, 13.205], [-9.076, 4.235, 13.108], [-6.649, 5.958, 13.3], [-14.227, 5.53, 13.274], [-1.322, 1.886, 13.32], [-9.219, 1.209, 13.344], [-7.03, 3.439, 13.517], [-13.84, 3.198, 13.492], [-3.796, 1.634, 13.465], [-11.541, 0.403, 13.627], [-7.265, 4.994, 15.661], [-5.878, 2.712, 15.588], [-4.657, 0.413, 15.548], [-4.568, 5.392, 15.581], [-9.94, 4.612, 15.61], [-8.575, 2.367, 15.622], [-7.322, 0.06, 15.457], [-12.558, 4.199, 15.537], [-11.256, 1.937, 15.619], [-9.962, -0.341, 15.673], [-15.255, 3.698, 15.564], [-13.984, 1.422, 15.544], [-13.893, 6.444, 15.711], [-3.223, 3.184, 15.539], [-16.653, 0.914, 15.662], [-16.567, 5.939, 15.539], [-6.527, 6.381, 17.843], [-5.225, 4.108, 17.866], [-3.943, 1.85, 17.85], [-2.663, -0.419, 17.86], [-9.205, 5.944, 17.855], [-7.906, 3.667, 17.885], [-6.622, 1.39, 17.843], [-11.888, 5.494, 17.881], [-10.595, 3.244, 17.857], [-9.288, 0.973, 17.867], [-14.564, 5.045, 17.862], [-13.273, 2.783, 17.83], [-11.975, 0.533, 17.885], [-17.234, 4.576, 17.822], [-15.941, 2.32, 17.858], [-14.66, 0.064, 17.857], [-7.218, 5.033, 20.146], [-5.928, 2.771, 20.146], [-4.637, 0.509, 20.146], [-4.541, 5.486, 20.146], [-9.895, 4.581, 20.146], [-8.605, 2.318, 20.146], [-7.314, 0.056, 20.146], [-12.572, 4.128, 20.146], [-11.281, 1.866, 20.146], [-9.991, -0.396, 20.146], [-15.249, 3.676, 20.146], [-13.958, 1.414, 20.146], [-13.862, 6.391, 20.146], [-3.251, 3.223, 20.146], [-16.635, 0.961, 20.146], [-16.539, 5.938, 20.146], [-6.525, 6.391, 22.382], [-5.235, 4.128, 22.382], [-3.944, 1.866, 22.382], [-2.654, -0.396, 22.382], [-9.202, 5.938, 22.382], [-7.911, 3.676, 22.382], [-6.621, 1.414, 22.382], [-11.879, 5.486, 22.382], [-10.588, 3.223, 22.382], [-9.298, 0.961, 22.382], [-14.556, 5.033, 22.382], [-13.265, 2.771, 22.382], [-11.974, 0.509, 22.382], [-17.232, 4.581, 22.382], [-15.942, 2.318, 22.382], [-14.651, 0.056, 22.382]]}, "notes_on_the_results": {"warnings": ["The ceramic itself would cleave for less than the work of adhesion, at 3.51 J/m²."]}, "run_times": ["search of a film's placings with PET-MAD (136 atoms): 72 s on 16 vCPUs (Intel Xeon).", "r²SCAN+rVV10 relaxation of a slab, 5 runs (64 to 136 atoms): 36 to 638 s each on 16 vCPUs (AMD EPYC, Intel Xeon)."]}